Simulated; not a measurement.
{"formula": "Zn0.733Cr0.267Te", "space_group": "F-43m", "property": "random alloy", "of": {"alloy": "Zn1-xCrxTe", "x": 0.267}, "method": {"name": "r²SCAN+rVV10 on a special quasirandom cell of 60 atoms, at 0 K and without the entropy of mixing", "program": "The DFT code, and icet 4.0 for the arrangement", "known_error": "We have no test on such alloys, and in our tests on eight alloys of two metals, the mixing energy missed the measured or fitted one by 17 meV per atom on average, and by 48 in Cu–Au."}, "notes": ["The cell's spins were started in the ferromagnetic order that was found for CrTe. No other start was tried, so a lower state may exist, and a real alloy's spins may be disordered. The mixing energy is taken from each end member's own lowest state, which for ZnTe has no moments.", "In our tests on metals, r²SCAN made strong magnets' moments 14% too large on average, and gave moments to many that have no magnetic order, which can also shift a mixing energy.", "Without a U, r²SCAN's gap in a compound with moments on an open d shell can be several times too narrow, or missing.", "The distances are means over each shared site's 4 nearest atoms."], "caution": "Some of these results are doubtful; see the notes after them.", "structure": {"cell": {"a": 6.112}, "sites": [[{"Zn": 0.733, "Cr": 0.267}, "4a", 0, 0, 0], ["Te", "4c", 0.25, 0.25, 0.25]], "relaxed_in": "r²SCAN+rVV10", "starting_structure": "one between the relaxed ZnTe and CrTe, both begun in the structure of ZnTe, which is a measured one from the Crystallography Open Database"}, "values": {"mixing_energy_meV_per_atom": 28.5, "interaction_parameter_eV_per_shared_site": 0.291, "formation_energy_eV_per_atom": -0.406, "net_spin_moment_μB_per_atom": 0.53, "mean_sizes_of_spin_moments_in_atomic_spheres_μB": {"Cr": 3.63}, "density_g_per_cm3": 5.51, "volume_Å3_per_atom": 28.53, "volume_above_vegards_law_percent": -0.2, "mean_nearest_neighbour_distances_Å": {"Zn–Te": 2.64, "Cr–Te": 2.69}}, "ground_state": {"method": "r²SCAN+rVV10", "program": "dft", "energy_above_hull_meV_per_atom": 92}, "notes_on_the_results": {"notes": ["The cell has no gap in r²SCAN+rVV10, so HSE06 wasn't run.", "By a learned potential, CrTe would distort in this structure and gain 4 meV per atom. Its energy and volume leave that out, while the alloy's cell was free to distort, so the mixing energy may be too low, and the departure from Vegard's law may be the distortion's.", "Among measured and predicted phases the hull is of ZnTe (F-43m), Cr3Te4 (C2/m) and Cr, and lies 64 meV per atom below the end members in this structure, from which the mixing energy is taken.", "The mixing energy takes the end members on the cell's own k-points, and would be 28.3 meV per atom with them on their usual meshes. In our tests on small cells of metals, the k-points left errors of up to 4 meV per atom in the mixing energy.", "The structure is the supercell's average, in ZnTe's symmetry, and the atoms lie up to 0.30 Å from its sites. A learned potential took the relaxation's first steps, and DFT finished it.", "The formation energy is relative to antiferromagnetic bcc Cr, hcp Zn and trigonal Te."]}, "run_times": {"this_property": ["The learned potential PET-MAD, first guess at the structure, which DFT may not use (2 atoms): 14 s on 4 vCPUs (Intel Xeon).", "r²SCAN+rVV10 single point, 3 runs (2 atoms): from 3 s (6×6×6 k-mesh, spin-polarised) to 3 s (5×5×5 k-mesh) on 4 vCPUs, summing to 9 s.", "r²SCAN+rVV10 relaxation (2 atoms, 6×6×6 k-mesh, 4 steps): 3 s on 4 vCPUs (AMD EPYC 9R45).", "r²SCAN+rVV10 single point with band energies, 2 runs (2 atoms, 6×6×6 k-mesh): 3 s (bands at 45 k-points) and 3 s (bands at 9 k-points) on 4 vCPUs (Intel Xeon 6975P-C).", "r²SCAN+rVV10+SOC single point with band energies, 2 runs (2 atoms, 5×5×5 k-mesh): 3 s (with a search for the band edges over many further k-points) and 4 s (bands at 8 k-points) on 4 vCPUs.", "The learned potential PET-OMat, first guess at the structure, which DFT may not use (2 atoms): 8 s on 4 vCPUs (AMD EPYC).", "r²SCAN+rVV10 single point, 7 runs: from 6 s (2 atoms, 6×6×6 k-mesh, spin-polarised) to 77 s (2 atoms, 1,920 k-points, spin-polarised) on 4 vCPUs (Intel Xeon), summing to 2.9 min.", "r²SCAN+rVV10 single point, 3 runs (spin-polarised): from 5 s (8 atoms, 256 k-points, light settings) to 15 min (60 atoms, 4×4×4 k-mesh) on 16 vCPUs (Intel Xeon), summing to 15 min.", "r²SCAN+rVV10 relaxation (2 atoms, 12×12×12 k-mesh, spin-polarised, 4 steps): 16 s on 4 vCPUs (Intel Xeon).", "r²SCAN+rVV10 relaxation, 6 runs (spin-polarised): from 3 s (2 atoms, 15×15×15 k-mesh, 3 steps) to 17 min (60 atoms, 3×3×3 k-mesh, 7 steps) on 16 vCPUs, summing to 18 min.", "r²SCAN+rVV10 single point with band energies, 3 runs (2 atoms, 15×15×15 k-mesh, spin-polarised): from 21 s (bands at 17 k-points) to 27 s (bands at 132 k-points) on 4 vCPUs (Intel Xeon), summing to 70 s.", "r²SCAN+rVV10 single point with band energies, 4 runs (60 atoms, 4×4×4 k-mesh, spin-polarised): from 8.4 min (bands at 45 k-points) to 36 min (bands at 74 k-points) on 16 vCPUs, summing to 96 min.", "The learned potential PET-OMat, relaxations of the shaken end members, with the choice of their supercell (60 atoms): 2.0 min on 4 vCPUs (AMD EPYC).", "icet and the learned potential PET-OMat, search for a special quasirandom structure, and its relaxation to start DFT from (60 atoms): 29 s on 4 vCPUs (AMD EPYC).", "Together these used 35 vCPU-hours.", "Of these, the runs added for a random alloy's supercell (methods run: a learned potential, r²SCAN+rVV10) used 35 vCPU-hours.", "A calculation may also rest on runs that weren't added for it.", "Its runs, timed or not, include those on its pure end members."]}}